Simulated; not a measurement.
{"formula": "Sr2PaScSb4", "space_group": "P2/m", "property": "Bader charges", "method": {"name": "r²SCAN+rVV10, with Bader's analysis of the density", "program": "our DFT code", "known_error": "In our tests on over 100 crystals, our DFT code's and VASP's mean charges of an element differed by 0.01 e in the median, and by about 0.3 e at most, in perchlorates, where our DFT code's match a calculation with all the electrons."}, "notes": ["Sites are numbered by element in the order of the structure's list, and are given only where an element's atoms differ by 0.05 e or more.", "A Bader charge is not an oxidation state: in a salt it's usually smaller, and in an alloy it also counts how the atoms share the space.", "Our own script averages the atoms' charges, and gives any maximum of the density on a bond between two like atoms of a non-metal or metalloid to those atoms.", "The values leave out spin–orbit coupling.", "The remaining notes are on the crystal's structure and ground state.", "Few compounds of Pa have been made, so a missing competing phase is likelier than usual.", "The ground state's two gaps alone don't show whether spin–orbit coupling has inverted the bands.", "With spin–orbit coupling a gap in r²SCAN+rVV10 is usually too narrow, unless the bands are inverted, so it needn't be nearer the real one than the gap without."], "caution": "The crystal's structure or ground state is in some doubt; see the notes after the results.", "structure": {"cell": {"a": 7.614, "b": 4.474, "c": 7.934, "beta": 108.94}, "sites": [["Sr", "1a", 0, 0, 0], ["Sr", "1e", 0.5, 0.5, 0], ["Pa", "1f", 0, 0.5, 0.5], ["Sc", "1g", 0.5, 0, 0.5], ["Sb", "2m", 0.2436, 0, 0.7187], ["Sb", "2n", 0.264, 0.5, 0.2853]], "relaxed_in": "r²SCAN+rVV10", "starting_structure": "a calculated one from the Alexandria database"}, "values": {"mean_charges_e": {"Sr": 1.4, "Pa": 1.7, "Sc": 1.61, "Sb": -1.53}, "charges_of_unlike_sites_e": {"Sb1": -1.5, "Sb2": -1.56}, "mean_basin_volumes_Å3": {"Sr": 20.6, "Pa": 23.6, "Sc": 13.0, "Sb": 44.5}}, "ground_state": {"method": "r²SCAN+rVV10", "program": "our DFT code", "energy_above_hull_meV_per_atom": 21, "magnetic_order": "none"}, "notes_on_the_results": {"notes": ["The remaining notes are on the crystal's structure and ground state.", "In r²SCAN+rVV10, a gap as narrow as this crystal's is often half the real one, or less."]}, "run_times": {"this_property": ["Our DFT code, r²SCAN+rVV10 single point with Bader charges (8 atoms, 144 k-points): 48 s on 4 vCPUs (Intel Xeon)."]}}